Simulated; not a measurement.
{"material": "amorphous SiO₂/largely crystalline HfO₂ with an oxide layer of 75% Pm and 25% Eu", "family": "dipole layers between amorphous silica and largely crystalline hafnia", "design": {"dopant": "Eu", "codopant": "Pm", "share": 75}, "added_cations_1e14_per_cm2": {"Eu": 1.81, "Pm": 5.44}, "method": "Learned potentials made this structure. NEP89 quenched the two films, and PET-MAD relaxed them, and then, with every mass set to 25 u, melted the middle of the stack at 5000 K, held it at 3200 K for 4.5 ps, cooled it to 1400 K in 9 ps and then to 100 K, and relaxed it. r²SCAN in VASP at 420 eV (PAW, Γ point, dipole correction) then relaxed it for up to 12 steps, towards 0.12 eV/Å. Atoms tagged 0 stayed where the potentials put them, and those tagged 2 moved as one body. A threshold shift is the vacuum step of a blank, which is the same stack with a layer of HfO₂, less this stack's. The learned potential is poor for open 4f shells, so it melted Y in place of Eu, and only the DFT relaxation tells the two apart. There Eu is trivalent, with its 4f electrons held in the core, so their levels are left out of the gap. The learned potential is poor for open 4f shells, so it melted La in place of Pm, and only the DFT relaxation tells the two apart. There Pm is trivalent, with its 4f electrons held in the core, so their levels are left out of the gap. Our DFT code has no PAW file of Eu, Gd or Yb with 4f in the core, so VASP calculated these cells. The undoped ones are our DFT code's.", "check_against_measurements": "This method missed its check: for six elements, differences between mean shifts were 0.32 V off, where 0.25 was allowed and predicting no change gives 0.44. That supports a large change's direction, and not its size. The other quantities are unchecked. No measured shift was compared for Eu. No measured shift was compared for Pm.", "limits": "There is no silicon channel, gate metal or fixed charge, and the layer was put at the interface by hand. The potentials have no explicit long-range electrostatics. PET-MAD's energies favour large dipoles more than r²SCAN's do, so it probably exaggerates differences between layers. The slab's free faces can set its gap. The melt's height is fixed by an assumed volume for each oxide, which the added thickness mostly repeats.", "note": "This is one small glass. Its step scatters from glass to glass by 0.6 to 1.2 V, depending on the layer, so only the mean of many is a prediction. A state's shares are of its weight inside VASP's PAW spheres, and another division would give other shares.", "caution": "Some of these results are doubtful; see the notes after them.", "zero_of_the_shifts": "The blank only adds HfO₂ to HfO₂, which should shift nothing, yet its vacuum step lies 0.26 ± 0.05 V from that of the stack with no layer, for an unknown cause. So the zero of these shifts is unsure by about that much, and those from the blank were mostly more negative than the measured ones.", "threshold_shift_of_all_cells_V": {"mean": -0.5, "standard_error": 0.063, "cells": 128, "mean_from_the_stack_with_no_layer": -0.236}, "r2SCAN": {"vacuum_step_hafnia_less_silica_eV": -0.272, "slab_gap_eV": 4.021, "highest_filled_state_shares": {"O": 0.91, "Si": 0.0, "Hf": 0.05, "Pm": 0.04, "Eu": 0.0}, "lowest_empty_state_shares": {"O": 0.14, "Si": 0.02, "Hf": 0.81, "Pm": 0.02, "Eu": 0.01}, "threshold_shift_V": -0.462, "largest_force_left_eV_per_angstrom": 0.08, "dopants": {"Eu": {"effective_coordination_number": 5.23, "oxygen_bond_angstrom": 2.277, "share_of_its_oxygens_on_Si": 0.58, "share_of_its_oxygens_on_Hf": 0.42}, "Pm": {"effective_coordination_number": 5.29, "oxygen_bond_angstrom": 2.36, "share_of_its_oxygens_on_Si": 0.33, "share_of_its_oxygens_on_Hf": 0.67}}, "Si_O_Si_bridges": 43, "oxygens_on_one_Si": 11, "O_O_bonds": 0}, "structure_from_the_learned_potentials": {"cell_angstrom": [10.5, 10.5, 29.0], "elements": "O O Si O O O O O O O Si O O O Si Si O O Si Si O O Si Si O O Si O Si Si O Si Si Si Si Si O Si Si O Si O Si O O O O O Si O O O O O O Si O O O O O O O Si O O Si O O O O O O Hf Hf Hf O O O Hf O O O O O Hf O O O Hf Hf Hf O O O Hf O O O O O Hf O O O O O O O Hf O O O O Hf O Hf O O Hf Hf O O O Hf O O O O O Hf O Hf Hf Hf Hf O Hf O O O Hf O Hf Pm O Pm Pm Eu O O O Eu Pm O Pm O O O O O O Pm O", "tags": "10100010110100101111011010000011100011111111101011110000100000100001011122112221211122111112122221211212212122121111121221112222222111121112222111111111111111111111", "positions_angstrom": [[0.218, 9.077, 11.862], [10.096, 2.97, 5.93], [4.842, 7.374, 14.07], [10.276, 7.886, 8.054], [8.275, 9.634, 7.41], [0.673, 5.413, 7.172], [8.41, 5.326, 10.069], [6.567, 9.819, 5.265], [1.062, 6.497, 9.684], [0.761, 6.574, 16.529], [7.968, 6.648, 6.279], [4.668, 3.961, 12.828], [10.433, 0.871, 7.475], [6.603, 4.826, 8.272], [6.238, 3.8, 12.409], [10.237, 1.318, 5.92], [4.504, 8.804, 14.667], [2.55, 2.349, 13.281], [9.316, 1.559, 11.659], [1.905, 5.223, 10.486], [8.426, 7.992, 5.424], [2.168, 4.512, 12.032], [6.022, 1.115, 13.832], [3.906, 7.888, 7.83], [3.224, 6.222, 10.79], [9.047, 0.356, 5.296], [1.273, 0.52, 8.306], [5.052, 3.951, 6.45], [8.095, 9.594, 5.798], [8.754, 8.41, 8.362], [6.966, 10.31, 13.614], [4.507, 7.118, 10.731], [3.058, 2.79, 9.392], [2.573, 0.771, 5.766], [4.541, 2.48, 6.901], [5.128, 10.182, 5.931], [3.79, 6.223, 14.41], [3.296, 3.371, 12.267], [1.067, 10.259, 11.168], [6.684, 2.347, 12.959], [6.765, 5.147, 9.848], [1.035, 3.927, 15.598], [3.077, 0.757, 13.336], [2.558, 4.318, 9.292], [0.302, 4.502, 10.663], [2.347, 10.496, 7.202], [9.557, 1.81, 13.249], [4.578, 6.407, 7.681], [9.466, 4.041, 9.906], [8.85, 2.858, 10.8], [8.45, 8.579, 9.902], [8.348, 0.331, 11.416], [7.896, 7.128, 7.848], [5.435, 1.147, 6.612], [3.135, 2.264, 6.105], [9.962, 4.317, 6.893], [0.32, 1.2, 11.126], [4.354, 2.448, 8.507], [2.32, 7.533, 7.591], [6.473, 6.124, 5.922], [8.878, 5.3, 6.169], [1.109, 0.936, 5.085], [4.265, 8.237, 9.472], [0.96, 6.769, 8.066], [9.624, 3.639, 8.34], [4.681, 8.892, 6.816], [5.628, 5.337, 7.073], [1.81, 1.913, 8.911], [3.78, 10.468, 5.007], [3.516, 2.522, 10.908], [2.387, 10.438, 12.103], [1.267, 9.96, 9.55], [5.666, 5.661, 21.983], [6.921, 2.159, 23.564], [8.54, 5.691, 19.567], [3.32, 2.846, 19.061], [8.389, 5.663, 22.169], [5.667, 2.16, 21.982], [5.629, 0.41, 23.939], [6.894, 7.27, 17.085], [5.627, 7.416, 23.938], [1.817, 1.3, 19.134], [1.91, 7.734, 19.79], [10.213, 2.892, 17.833], [0.374, 3.912, 23.931], [9.505, 7.412, 22.457], [9.924, 6.068, 12.926], [9.34, 7.437, 20.38], [2.968, 3.046, 17.154], [2.197, 9.65, 19.316], [10.238, 8.323, 16.794], [6.923, 9.158, 23.564], [7.187, 10.189, 19.776], [3.141, 2.162, 22.178], [5.669, 9.156, 21.981], [9.504, 3.911, 22.456], [0.375, 0.411, 23.931], [4.501, 7.378, 20.362], [8.391, 9.16, 22.17], [0.048, 5.54, 18.847], [8.771, 7.808, 15.397], [4.253, 7.414, 22.469], [9.622, 0.659, 20.304], [8.07, 7.41, 23.987], [2.816, 3.912, 23.991], [3.173, 5.315, 18.792], [5.628, 3.914, 23.939], [4.532, 3.886, 20.38], [8.068, 3.912, 23.983], [1.666, 9.16, 23.564], [6.858, 7.14, 19.32], [0.374, 7.411, 23.931], [0.226, 9.458, 18.517], [2.734, 9.833, 17.486], [5.212, 5.675, 19.488], [6.261, 3.915, 10.761], [0.162, 2.424, 19.781], [0.417, 5.656, 21.975], [1.676, 3.692, 20.16], [1.667, 5.659, 23.563], [6.922, 5.662, 23.564], [9.291, 3.844, 20.383], [4.977, 1.827, 18.642], [0.046, 9.934, 15.707], [9.504, 0.412, 22.458], [3.139, 9.164, 22.178], [2.815, 0.412, 23.993], [3.14, 5.663, 22.177], [0.414, 2.159, 21.976], [8.07, 0.41, 23.986], [4.255, 0.412, 22.47], [2.738, 0.419, 14.858], [8.191, 6.347, 14.014], [9.007, 9.291, 19.63], [5.587, 9.002, 19.701], [4.255, 3.914, 22.467], [5.668, 8.85, 17.644], [10.154, 4.825, 16.831], [5.369, 5.982, 17.451], [0.416, 9.157, 21.976], [8.387, 2.161, 22.17], [1.668, 2.161, 23.563], [2.813, 7.412, 23.992], [1.609, 5.807, 20.008], [3.087, 5.318, 16.353], [7.148, 4.973, 12.968], [6.744, 2.223, 19.813], [1.345, 1.408, 16.557], [9.741, 7.244, 11.169], [4.893, 7.667, 12.269], [4.66, 0.744, 12.938], [6.311, 6.976, 14.816], [4.512, 10.205, 16.244], [9.208, 9.796, 13.841], [6.906, 4.524, 19.513], [0.129, 3.947, 13.504], [4.052, 10.24, 20.122], [5.686, 1.326, 15.362], [8.114, 7.94, 12.57], [9.045, 4.852, 15.14], [5.967, 6.486, 10.295], [8.475, 8.584, 17.809], [6.691, 9.374, 11.442], [8.387, 5.837, 17.542]]}, "structure_after_r2SCAN": {"cell_angstrom": [10.5, 10.5, 29.0], "elements": "O O Si O O O O O O O Si O O O Si Si O O Si Si O O Si Si O O Si O Si Si O Si Si Si Si Si O Si Si O Si O Si O O O O O Si O O O O O O Si O O O O O O O Si O O Si O O O O O O Hf Hf Hf O O O Hf O O O O O Hf O O O Hf Hf Hf O O O Hf O O O O O Hf O O O O O O O Hf O O O O Hf O Hf O O Hf Hf O O O Hf O O O O O Hf O Hf Hf Hf Hf O Hf O O O Hf O Hf Pm O Pm Pm Eu O O O Eu Pm O Pm O O O O O O Pm O", "tags": "10100010110100101111011010000011100011111111101011110000100000100001011122112221211122111112122221211212212122121111121221112222222111121112222111111111111111111111", "positions_angstrom": [[0.171, 9.192, 11.912], [10.096, 2.97, 5.93], [4.786, 7.525, 14.04], [10.276, 7.886, 8.054], [8.275, 9.634, 7.41], [0.673, 5.413, 7.172], [8.394, 5.338, 10.046], [6.567, 9.819, 5.265], [1.111, 6.521, 9.674], [0.657, 6.553, 16.403], [7.968, 6.648, 6.279], [4.6, 3.975, 12.836], [10.433, 0.871, 7.475], [6.603, 4.826, 8.272], [6.159, 3.839, 12.364], [10.237, 1.318, 5.92], [4.531, 8.98, 14.604], [2.43, 2.392, 13.23], [9.274, 1.569, 11.636], [1.926, 5.235, 10.458], [8.426, 7.992, 5.424], [2.117, 4.575, 12.024], [6.009, 1.163, 13.762], [3.906, 7.888, 7.83], [3.273, 6.207, 10.764], [9.047, 0.356, 5.296], [1.273, 0.52, 8.306], [5.052, 3.951, 6.45], [8.095, 9.594, 5.798], [8.754, 8.41, 8.362], [6.921, 10.34, 13.502], [4.518, 7.157, 10.717], [3.054, 2.808, 9.379], [2.573, 0.771, 5.766], [4.541, 2.48, 6.901], [5.128, 10.182, 5.931], [3.708, 6.397, 14.366], [3.225, 3.412, 12.262], [1.035, 10.328, 11.157], [6.676, 2.411, 12.91], [6.749, 5.169, 9.847], [0.947, 4.03, 15.378], [3.018, 0.819, 13.298], [2.571, 4.338, 9.248], [0.323, 4.51, 10.587], [2.347, 10.496, 7.202], [9.564, 1.784, 13.224], [4.578, 6.407, 7.681], [9.454, 4.061, 9.902], [8.831, 2.924, 10.847], [8.398, 8.622, 9.876], [8.302, 0.361, 11.354], [7.896, 7.128, 7.848], [5.435, 1.147, 6.612], [3.135, 2.264, 6.105], [9.962, 4.317, 6.893], [0.272, 1.254, 11.046], [4.354, 2.448, 8.507], [2.32, 7.533, 7.591], [6.473, 6.124, 5.922], [8.878, 5.3, 6.169], [1.109, 0.936, 5.085], [4.262, 8.262, 9.451], [0.96, 6.769, 8.066], [9.624, 3.639, 8.34], [4.681, 8.892, 6.816], [5.628, 5.337, 7.073], [1.823, 1.911, 8.892], [3.78, 10.468, 5.007], [3.479, 2.571, 10.903], [2.381, 10.502, 12.035], [1.234, 9.959, 9.548], [5.382, 5.578, 21.646], [6.636, 2.076, 23.227], [8.287, 5.606, 19.278], [3.068, 2.764, 18.756], [8.105, 5.58, 21.832], [5.382, 2.076, 21.645], [5.344, 0.327, 23.602], [6.619, 7.213, 16.909], [5.343, 7.332, 23.601], [1.553, 1.236, 18.798], [1.649, 7.633, 19.542], [10.07, 2.851, 17.51], [0.09, 3.828, 23.594], [9.221, 7.328, 22.12], [9.838, 5.994, 12.784], [9.048, 7.369, 20.064], [2.777, 2.984, 16.869], [1.916, 9.554, 19.106], [10.127, 8.325, 16.596], [6.639, 9.074, 23.227], [6.903, 10.184, 19.494], [2.857, 2.079, 21.841], [5.385, 9.073, 21.644], [9.219, 3.828, 22.119], [0.09, 0.327, 23.594], [4.225, 7.304, 20.051], [8.106, 9.077, 21.833], [-0.21, 5.441, 18.616], [8.9, 7.836, 15.072], [3.969, 7.331, 22.132], [9.346, 0.607, 19.987], [7.786, 7.326, 23.65], [2.531, 3.828, 23.654], [2.931, 5.22, 18.522], [5.343, 3.83, 23.602], [4.314, 3.763, 20.058], [7.784, 3.828, 23.646], [1.381, 9.077, 23.227], [6.603, 7.054, 19.091], [0.089, 7.328, 23.594], [-0.026, 9.388, 18.352], [2.44, 9.714, 17.288], [4.965, 5.59, 19.219], [6.18, 3.931, 10.713], [-0.094, 2.35, 19.472], [0.132, 5.572, 21.638], [1.435, 3.599, 19.878], [1.383, 5.576, 23.226], [6.638, 5.578, 23.227], [9.013, 3.736, 20.06], [4.7, 1.668, 18.312], [-0.105, 10.006, 15.586], [9.22, 0.329, 22.121], [2.854, 9.08, 21.841], [2.53, 0.329, 23.656], [2.855, 5.58, 21.84], [0.129, 2.076, 21.639], [7.786, 0.327, 23.649], [3.97, 0.329, 22.132], [2.625, 0.474, 14.799], [8.155, 6.357, 13.879], [8.706, 9.236, 19.342], [5.326, 8.946, 19.477], [3.971, 3.83, 22.13], [5.433, 8.784, 17.461], [10.005, 4.799, 16.605], [5.106, 5.923, 17.212], [0.131, 9.073, 21.639], [8.102, 2.077, 21.833], [1.383, 2.078, 23.226], [2.529, 7.328, 23.654], [1.372, 5.709, 19.739], [2.869, 5.309, 16.151], [7.005, 5.086, 12.848], [6.396, 2.186, 19.565], [1.133, 1.328, 16.389], [9.791, 7.305, 11.11], [4.892, 7.777, 12.221], [4.601, 0.865, 12.923], [6.276, 7.064, 14.748], [4.395, 10.426, 16.282], [9.124, 9.807, 13.736], [6.656, 4.425, 19.184], [0.046, 3.934, 13.382], [3.789, 10.195, 19.867], [5.733, 1.414, 15.293], [8.089, 7.974, 12.483], [8.939, 4.78, 14.911], [5.981, 6.535, 10.274], [8.267, 8.53, 17.504], [6.72, 9.343, 11.426], [8.167, 5.807, 17.259]]}, "notes_on_the_results": {"known_limit": "Where our DFT code holds a lanthanide's 4f shell in the core, it uses pslibrary's PAW files with an added f projector. That projector was set by agreement with VASP, so a repeat in VASP isn't wholly independent. "}, "run_times": ["melt and quench of 2 cells with the learned potential PET-MAD, 64 runs (164 atoms): 1,916 to 7,999 s each on 4 vCPUs (AMD EPYC, Intel Xeon).", "r²SCAN relaxation in VASP, 128 runs (164 atoms): 861 to 7,116 s each on 16 vCPUs (AMD EPYC, Intel Xeon).", "HSE06 single point in VASP, 4 runs (164 atoms): 1,146 to 2,007 s each on 16 vCPUs (AMD EPYC)."]}